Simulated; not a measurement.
{"formula": "Mo2CoPt", "space_group": "Pmm2", "property": "relaxed structure and formation energy", "method": {"name": "r²SCAN", "program": "dft", "known_error": "On magnetic metals in our tests, it missed measured formation enthalpies by 0.08 eV per atom and volumes by 2% on average. Its competing phases and elements may have used any of our builds. Put on one zero, their energies agreed within 0.13 meV per atom in nine of ten, but about one magnetic run in fifty ended in another state."}, "notes": ["A learned potential took the relaxation's first steps, and DFT finished it. No distortion of lower symmetry was looked for, except any that an order of spins or orbitals brings, so the crystal may be unstable against one.", "The values with spin–orbit coupling rest on a further run, with no atom moved and the spins started along c. All the others leave it out.", "The hull is built from a list of measured and predicted phases of these elements, in the same method. Most of those were relaxed by a learned potential and then loosely by DFT, which in a few left the potential's cell as it was.", "In our tests the cohesive energies of 22 transition metals missed by 0.4 eV per atom on average, and a compound carries its elements' errors in proportion.", "The states at the Fermi level are averaged over about 0.1 eV.", "A label such as Mo1 counts that element's sites, in the structure's order.", "The formation energy is relative to bcc Mo, ferromagnetic fcc Co (lower in r²SCAN than its usual form) and fcc Pt.", "Our list of phases has no other structure of this formula, so none was compared.", "r²SCAN puts the magnetic metals Cr, Fe and Co too low in energy beside many of their compounds, so one that has been made can seem unstable, most of all where that element is among its competing phases. In our tests, the formation energies of CoSb, Co₂P, Zr₂Co, HfCo₂, FeGe, FeSi and Cr₃Si lay about 0.1 to 0.2 eV per atom above measured ones, but those of Pt's alloys with Cr or Fe (CrPt₃, FePt, FePt₃ and Fe₃Pt) lay about as far below.", "r²SCAN can give a metal moments that are too large, or that the real one lacks, and can choose the wrong order."], "values": {"formation_energy_eV_per_atom": -0.093, "energy_above_hull_meV_per_atom": 81, "cohesive_energy_eV_per_atom": 5.51, "band_gap_eV": 0.0, "states_at_fermi_level_per_eV_per_atom": 0.47, "unenhanced_sommerfeld_coefficient_mJ_per_K2_per_mol_of_atoms": 1.1, "density_g_per_cm3": 13.01, "volume_Å3_per_atom": 14.23, "magnetic_order": "antiferromagnetic", "kind_of_order_is_decided_in_this_method": true, "net_moment_μB_per_formula_unit": 0.0, "formation_energy_with_spin_orbit_eV_per_atom": -0.093, "band_gap_with_spin_orbit_eV": 0.0, "states_at_fermi_level_with_spin_orbit_per_eV_per_atom": 0.48, "dimensions_of_bonding": 3, "is_polar": true, "nearest_neighbours_Å": {"Mo–Co": 2.67, "Mo–Pt": 2.7}, "neighbours": {"Mo1": "4 Co (2 at 2.68 and 2 at 2.83 Å), 4 Mo (2 at 2.71 and 2 at 2.72 Å) and 4 Pt at 2.72 Å [anticuboctahedron]", "Mo2": "4 Co at 2.67 Å, 4 Pt (2 at 2.70 and 2 at 2.81 Å) and 4 Mo (2 at 2.71 and 2 at 2.72 Å) [anticuboctahedron]", "Co": "8 Mo (4 at 2.67, 2 at 2.68 and 2 at 2.83 Å), 2 Co at 2.71 Å and 2 Pt at 2.73 Å [anticuboctahedron]", "Pt": "8 Mo (2 at 2.70, 4 at 2.72 and 2 at 2.81 Å), 2 Pt at 2.71 Å and 2 Co at 2.73 Å [anticuboctahedron]"}, "lowest_mixture_of_other_formulas": [{"formula": "MoPt", "space_group": "Pmma", "share_of_atoms": 0.5, "formation_energy_eV_per_atom": -0.348, "structure_is_from": "the Materials Project"}, {"formula": "Co", "share_of_atoms": 0.25}, {"formula": "Mo", "share_of_atoms": 0.25}], "energy_above_that_mixture_meV_per_atom": 81}, "structure": {"cell": {"a": 2.707, "b": 4.383, "c": 4.798}, "sites": [["Mo", "1a", 0, 0, 0], ["Mo", "1b", 0, 0.5, 0.3343], ["Co", "1c", 0.5, 0, 0.483], ["Pt", "1d", 0.5, 0.5, 0.821]], "relaxed_in": "r²SCAN", "before_relaxation": {"source": "a calculated one from the Alexandria database", "space_group": "Pmm2", "cell": {"a": 2.714, "b": 4.374, "c": 4.828}, "sites": [["Mo", "1a", 0, 0, 0], ["Mo", "1b", 0, 0.5, 0.3343], ["Co", "1c", 0.5, 0, 0.4866], ["Pt", "1d", 0.5, 0.5, 0.8193]]}}, "run_times": {"relaxation_and_ground_state": ["The learned potential PET-OMat, first guess at the structure, which DFT may not use (4 atoms): 11 s on 4 vCPUs (Intel Xeon).", "r²SCAN single point, 13 runs: from 7 s (4 atoms, 540 k-points, light settings) to 23 s (8 atoms, 294 k-points, spin-polarised, light settings) on 4 vCPUs (AMD EPYC), summing to 3.6 min.", "r²SCAN single point, 2 runs (spin-polarised): 17 s (16 atoms, 144 k-points, light settings) and 23 s (8 atoms, 891 k-points) on 16 vCPUs (AMD EPYC).", "r²SCAN relaxation, 5 runs (spin-polarised): from 13 s (4 atoms, 660 k-points, 5 steps) to 65 s (4 atoms, 3,600 k-points, 5 steps) on 16 vCPUs (AMD EPYC), summing to 2.5 min.", "r²SCAN single point with band energies (8 atoms, 891 k-points, bands at 317 k-points, spin-polarised): 37 s on 16 vCPUs (AMD EPYC).", "r²SCAN single point with density of states (8 atoms, 189 k-points, 1,512-point k-mesh for the density of states, spin-polarised): 21 s on 16 vCPUs (AMD EPYC).", "r²SCAN+SOC single point with density of states (8 atoms, 189 k-points, 1,512-point k-mesh for the density of states): 38 s on 16 vCPUs (AMD EPYC).", "Together these used 91 vCPU-minutes."]}}